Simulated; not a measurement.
{"fragment": "SiH2F", "formula": "SiH2F", "face": "CoSi₂(110)", "about": "Part of a network of reactions for the thermal atomic layer deposition of CoSi2 on itself. The slab was cut from the crystal at rev-vdW-DF2's lattice (a = 5.349 Å), and is 7.6 Å thick, with its lowest 60% of atoms held and Co and Si outermost. In rev-vdW-DF2 its surface energy is 16% above that of the lowest face that was tried, (111), at chemical potentials midway between those of the film's equilibria with its two neighbouring solids. In rev-vdW-DF2's tests of this slab with Cl, CO and an adatom, a finer k-mesh than the energies' moved an energy of adsorption by up to 0.03 eV (1.8%), a wider cell (where the site was the same) by 0.02 eV (1.3%), and more held layers by 0.03 eV (1.8%), where the percentages are of those energies' mean size.", "method": "Plane-wave PAW DFT. rev-vdW-DF2 made the structures and vibrations, from starts that learned potentials proposed, and r²SCAN+rVV10, optB88-vdW and RPBE are single points on those structures. optB88-vdW is close kin to rev-vdW-DF2, so their agreement shows little, and RPBE has no dispersion, so it binds large fragments too weakly. A star marks what is adsorbed. Each fragment is alone in its cell on a clean face, where a film that grows is crowded and rough. Energies are electronic, with no zero-point energy unless they say so. The slab is Co30Si60, with its lowest 54 atoms held, in a cell of 1.21 nm² by 25 Å, with a dipole correction. Its k-mesh is 2×2 shifted for structures and 3×3 shifted for energies, which are extrapolated from a Gaussian smearing of 0.2 eV. Each energy had a search for lower electronic states. rev-vdW-DF2's also tested for a magnet, and the other methods have spin only where it found one. Free molecules and solids were relaxed in rev-vdW-DF2 too, in cells and meshes of their own, and each method has one cutoff for them and the slab. Atoms count as bonded within 1.22 times the sum of their covalent radii plus 0.1 Å, and hollows of different stacking aren't told apart. Wavenumbers are with the slab held still, so by the reduced mass the stretch of a bond to one of its atoms is too low, by up to about half where that atom is much the lighter.", "search": "The learned potential PET-MAD relaxed 40 starts, which were made by docking it at random sites. It then tried 16 changes to the lowest. Another learned potential relaxed 96 more starts. DFT relaxed 4 of the proposed structures.", "known_errors": ["Against 9 binding energies of H, O and small molecules on Ru, Rh and Ir, derived from measurements, the mean absolute error was 0.33 eV (29% of the mean size) in rev-vdW-DF2, 0.49 (43%) in r²SCAN+rVV10, 0.33 (29%) in optB88-vdW and 0.29 (25%) in RPBE. In rev-vdW-DF2, all of them were too strong. RPBE's error is mostly that of NH₃ and two alkanes, which it binds too weakly or not at all. In rev-vdW-DF2, 7 differences between them of over 0.2 eV (0.61 on average) were 25% off, and 100% had the right sign. So rev-vdW-DF2 missed our pass mark (0.2 eV and 25%, with differences under 50% off and 85% right in sign). Trends between faces are barely tested. No measured case had a halogen, a precursor or a large ligand, or was on Mo or a compound.", "A random 75 early fragments were searched again, about three times as hard and from another seed. In rev-vdW-DF2 that found a state over 0.1 eV lower (3% of a mean formation energy) in 6 of them, by at most 0.8 eV. The larger ones among them had had about 50 to 65 starts on PET-MAD, where later ones have 112."], "first_starts_that_became_something_else_on_PET-MAD": {"SiHF* + H*": 2, "SiF* + 2 H*": 1}, "formation_energy_eV": {"reaction": "HF(g) + SiH4(g) → SiH2F* + 1.5 H2(g)", "rev-vdW-DF2": -2.15, "r²SCAN+rVV10": -2.43, "optB88-vdW": -2.13, "RPBE": -1.57, "range": "0.86 eV, 42% of their mean size (0.30 eV without RPBE)", "signs": "agree"}, "in_rev-vdW-DF2": {"bonded": "Si to 1 Co and 1 Si; H to 1 Co", "bonds_to_the_slab_Å": {"Si2–Co(s)": [2.28], "Si2–Si(s)": [2.34], "H4–Co(s)": [1.6]}, "own_bonds_Å": {"F1–Si2": 1.61, "Si2–H3": 1.49, "Si2–H4": 1.69}, "bader_charge_e": -0.03, "bader_charges_e": {"F1": -0.87, "Si2": 1.94, "H3": -0.63, "H4": -0.47}, "work_function_eV": {"clean": 5.09, "with_it": 5.08}, "d_band_centre_of_the_bonded_atoms_when_clean_eV": -1.17, "largest_move_of_a_slab_atom_Å": 0.2, "wavenumbers_cm-1": "63 100 178 230 320 493 606 794 831 1120 1599 2171", "poses_and_their_eV_above_it_on_the_structures_mesh": [["Si to 1 Co and 1 Si; H to 1 Co", 0.0], ["Si to 1 Co and 1 Si; H to 1 Co", 0.02], ["Si to 1 Co", 0.41]], "structure_Å": "F1 0.00 0.00 2.73; Si2 -0.81 -1.18 1.99; H3 -1.08 -2.21 3.03; H4 -2.38 -0.62 1.74; Co(s) -2.11 -0.72 0.17; Si(s) -0.09 -2.20 0.01"}, "run_times": ["a search for a fragment's poses with the learned potential PET-MAD (94 atoms): 190 s on 16 vCPUs (AMD EPYC).", "relaxations with a learned potential, and not DFT (94 atoms): 17 s on one shared H100.", "rev-vdW-DF2 relaxation of a slab, 5 runs (90 to 94 atoms): 25 to 115 s each on 16 vCPUs (AMD EPYC, Intel Xeon).", "rev-vdW-DF2 single point on a slab, with a search for lower electronic states, 3 runs (90 to 94 atoms): 59 to 535 s each on 16 vCPUs (AMD EPYC, Intel Xeon).", "r²SCAN+rVV10 single point on a slab, with a search for lower electronic states, 2 runs (90 to 94 atoms): 132 to 183 s each on 16 vCPUs (AMD EPYC, Intel Xeon).", "optB88-vdW single point on a slab, with a search for lower electronic states, 2 runs (90 to 94 atoms): 66 to 154 s each on 16 vCPUs (Intel Xeon).", "RPBE single point on a slab, with a search for lower electronic states, 2 runs (90 to 94 atoms): 38 to 73 s each on 16 vCPUs (AMD EPYC, Intel Xeon).", "rev-vdW-DF2 force constants of an adsorbate by finite differences in the DFT code (94 atoms): 290 s on 16 vCPUs (AMD EPYC)."]}